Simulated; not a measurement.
{"formula": "ZnS", "space_group": "P3m1", "property": "surface energy and band edges", "of": {"face": "(1 1 -2 2)", "terminations": ["S, with Zn at 0.10 Å beneath it as cut", "Zn, with S at 0.09 Å beneath it as cut"]}, "method": {"name": "r²SCAN on a slab", "program": "dft"}, "notes": ["The cut breaks 10.6 Zn–S (2.33 Å) bonds per nm², for the two new faces together.", "The slab's two sides differ, so its energy and stress are their means, and any pair of numbers is in the order of the terminations.", "The slab is bare and stoichiometric. A learned potential (PET-OMat) chose its cut.", "The remaining notes are on the crystal's structure and ground state.", "The gap in r²SCAN is typically 20 to 30% too narrow, by our tests."], "caution": "Some of these results are doubtful; see the notes after them.", "values": {"mean_surface_energy_J_per_m2": null, "ionisation_energy_eV": null, "electron_affinity_eV": null}, "structure": {"cell": {"a": 3.81, "c": 31.133}, "sites": [["Zn", "1a", 0, 0, 0], ["Zn", "1a", 0, 0, 0.2002], ["Zn", "1a", 0, 0, 0.4004], ["Zn", "1a", 0, 0, 0.7002], ["Zn", "1b", "1/3", "2/3", 0.1001], ["Zn", "1b", "1/3", "2/3", 0.5003], ["Zn", "1b", "1/3", "2/3", 0.8001], ["Zn", "1c", "2/3", "1/3", 0.3003], ["Zn", "1c", "2/3", "1/3", 0.6002], ["Zn", "1c", "2/3", "1/3", 0.9001], ["S", "1a", 0, 0, 0.0749], ["S", "1a", 0, 0, 0.2751], ["S", "1a", 0, 0, 0.4753], ["S", "1a", 0, 0, 0.7751], ["S", "1b", "1/3", "2/3", 0.1752], ["S", "1b", "1/3", "2/3", 0.5752], ["S", "1b", "1/3", "2/3", 0.8751], ["S", "1c", "2/3", "1/3", 0.3753], ["S", "1c", "2/3", "1/3", 0.6752], ["S", "1c", "2/3", "1/3", 0.975]], "relaxed_in": "r²SCAN", "starting_structure": "a calculated one from the Materials Project", "slab": {"atoms": 180, "thickness_A": 17.0, "surface_cell": {"a": 6.6, "b": 31.36, "gamma": 90.0}}}, "ground_state": {"method": "r²SCAN", "program": "dft", "energy_above_hull_meV_per_atom": 0, "magnetic_order": "none"}, "notes_on_the_results": {"notes": ["As cut, the slab has an electric field inside, from a polar cut or from charge that passes between its sides, and it wasn't relaxed. Another termination of this face needn't have one. Such a field tilts a slab's levels, and makes its energy depend on its thickness. So its figures are unreliable, and none is given as a value."], "on_the_method": {"known_error": "None applies, since it gives no value."}}, "run_times": {"this_property": ["The learned potential PET-OMat, first guess at the structure, which DFT may not use (20 atoms): 9 s on 4 vCPUs (AMD EPYC).", "The learned potential PET-OMat, screening and relaxations of candidate slabs, 6 runs: from 77 s (at most 128 atoms, 1 face) to 4.7 min (at most 200 atoms, 3 faces) on 16 vCPUs (AMD EPYC), summing to 13 min.", "r²SCAN relaxation in a fixed cell, 2 runs (3 k-points, cell with vacuum): 54 s (120 atoms, 3 steps) and 2.0 min (180 atoms, 4 steps) on 16 vCPUs (AMD EPYC).", "r²SCAN single point, 23 runs: from 11 s (20 atoms, 52 k-points) to 21 min (180 atoms, 18 k-points, cell with vacuum) on 16 vCPUs (AMD EPYC), summing to 2.7 h.", "r²SCAN single point, 3 runs (20 atoms): from 23 s to 37 s (both of those: 52 k-points) on 4 vCPUs (AMD EPYC), summing to 89 s.", "r²SCAN single point with band energies (180 atoms, 4 k-points, bands at 11 k-points, cell with vacuum): 8.1 min on 16 vCPUs (AMD EPYC).", "r²SCAN single point with band energies (20 atoms, 36 k-points, bands at 1 k-point): 11 s on 4 vCPUs (AMD EPYC).", "HSE06 single point (20 atoms, 36 k-points): 28 s on 16 vCPUs (AMD EPYC).", "HSE06 single point (120 atoms, 2 k-points, cell with vacuum): 5.0 min on 16 vCPUs (AMD EPYC).", "Together these used 51 vCPU-hours.", "These runs were for 8 cuts of its faces together."]}}